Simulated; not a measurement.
{"formula": "Y3Ag5Al6", "space_group": "Immm", "property": "Bader charges", "method": {"name": "r²SCAN, with Bader's analysis of the density", "program": "our DFT code", "known_error": "In our tests on over 100 crystals, our DFT code's and VASP's mean charges of an element differed by 0.01 e in the median, and by about 0.3 e at most, in perchlorates, where our DFT code's match a calculation with all the electrons."}, "notes": ["Sites are numbered by element in the order of the structure's list, and are given only where an element's atoms differ by 0.05 e or more.", "A Bader charge is not an oxidation state: in a salt it's usually smaller, and in an alloy it also counts how the atoms share the space.", "Our own script averages the atoms' charges, and gives any maximum of the density on a bond between two like atoms of a non-metal or metalloid to those atoms.", "Electrons between the atoms, as in an electride, count as an atom's unless the density has a maximum there."], "structure": {"cell": {"a": 4.367, "b": 9.717, "c": 12.836}, "sites": [["Y", "2a", 0, 0, 0], ["Y", "4i", 0, 0, 0.2963], ["Ag", "2d", 0.5, 0, 0.5], ["Ag", "8l", 0, 0.3577, 0.339], ["Al", "4h", 0, 0.1902, 0.5], ["Al", "8l", 0, 0.2808, 0.1347]], "relaxed_in": "r²SCAN", "starting_structure": "a calculated one from the Alexandria database"}, "values": {"mean_charges_e": {"Y": 1.66, "Ag": -1.7, "Al": 0.58}, "charges_of_unlike_sites_e": {"Y1": 1.73, "Y2": 1.62, "Ag1": -1.5, "Ag2": -1.74}, "mean_basin_volumes_Å3": {"Y": 16.4, "Ag": 27.0, "Al": 14.7}}, "ground_state": {"method": "r²SCAN", "program": "our DFT code", "energy_above_hull_meV_per_atom": 52, "magnetic_order": "none"}, "run_times": {"this_property": ["Our DFT code, r²SCAN single point with Bader charges (14 atoms, 324 k-points): 17 s on 16 vCPUs (AMD EPYC)."]}}